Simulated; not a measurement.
{"formula": "BiB4O6(OH)3", "space_group": "P-1", "property": "refractive index and optical absorption", "method": {"name": "r²SCAN+rVV10 by independent particles, moved to HSE06's gap, without excitons, local fields, phonons or spin–orbit coupling", "program": "dft", "known_error": "In our tests on 54 crystals with direct gaps over 1.2 eV, it missed the refractive index measured below the gap by 3% on average, while Abbe numbers were about a quarter too high, and absorption near the edge was often only half the measured."}, "notes": ["Local fields would lower the index and the absorption most for light polarised perpendicular to its chains. If p, d or f levels of Bi form a band edge, spin–orbit coupling mixes them, which can brighten a weak or forbidden transition, though not one that parity forbids, and can shrink the spread between polarisations.", "The onsets share the error of HSE06's gap. In our tests on 56 compounds of Tl, Pb or Bi, HSE06 without spin–orbit coupling missed the measured gap by 0.5 eV on average, and was usually too wide.", "Coordinates of k are in the reciprocal axes of the conventional cell.", "The remaining notes are on the crystal's structure and ground state.", "Without spin–orbit coupling, a wide gap in r²SCAN+rVV10 of an oxide of Bi is typically within about 10% of the measured edge of absorption.", "With spin–orbit coupling a gap in r²SCAN+rVV10 is usually too narrow, so it needn't be nearer the real one than the gap without."], "caution": "Some of these results are doubtful; see the notes after them.", "structure": {"cell": {"a": 4.272, "b": 8.506, "c": 10.426, "alpha": 113.29, "beta": 101.49, "gamma": 90.74}, "sites": [["Bi", "2i", 0.1663, 0.3275, 0.0448], ["H", "2i", 0.0519, 0.3569, 0.785], ["H", "2i", 0.0864, 0.9168, 0.3893], ["H", "2i", 0.4646, 0.5587, 0.3979], ["B", "2i", 0.0093, 0.1108, 0.2441], ["B", "2i", 0.114, 0.7862, 0.5122], ["B", "2i", 0.2508, 0.6231, 0.6543], ["B", "2i", 0.4546, 0.95, 0.1356], ["O", "2i", 0.0219, 0.103, 0.3848], ["O", "2i", 0.0854, 0.721, 0.751], ["O", "2i", 0.1199, 0.4395, 0.8852], ["O", "2i", 0.1365, 0.8039, 0.3905], ["O", "2i", 0.2223, 0.031, 0.8656], ["O", "2i", 0.2448, 0.6447, 0.5284], ["O", "2i", 0.3163, 0.7866, 0.0603], ["O", "2i", 0.3196, 0.093, 0.2086], ["O", "2i", 0.4192, 0.4985, 0.6776]], "relaxed_in": "r²SCAN+rVV10", "starting_structure": "a calculated one from the Open Quantum Materials Database"}, "values": {"refractive_index_at_long_wavelengths": 1.72, "electronic_permittivity": 2.94, "refractive_index_at_589_nm": 1.74, "refractive_index_at_589_nm_by_polarisation": {"at 41° from a": 1.69, "at 21° from c": 1.73, "at 47° from b": 1.8}, "birefringence_at_long_wavelengths": 0.1, "birefringence_at_589_nm": 0.104, "abbe_number": 47, "onset_of_direct_absorption_at_1_per_μm_eV": 6.12, "onset_above_band_gap_eV": 0.34, "onset_of_direct_absorption_at_10_per_μm_eV": 6.26, "direct_absorption_at_589_nm_per_μm": 0, "efficiency_of_an_ideal_solar_cell_0.5_μm_thick_by_direct_absorption_percent": 0.0}, "ground_state": {"method": "r²SCAN+rVV10", "program": "dft", "energy_above_hull_meV_per_atom": 15, "magnetic_order": "none"}, "notes_on_the_results": {"notes": ["Every transition is moved up by 0.84 eV, which makes the least direct gap 5.95 eV, as in HSE06. The band gap in HSE06 is 5.77 eV, and without phonons nothing is absorbed between the two.", "The transition across r²SCAN+rVV10's least direct gap, at the zone-boundary point k = (0, 0, 0.5), is forbidden or nearly so: its Kane energy 2|p|²/m is under 0.01 eV. The first transition at that point whose mean Kane energy is 1 eV or more lies 0.28 eV higher.", "Some polarisation reaches 1 per μm at 6.05 eV, and at 6.43 eV all of them do, a spread of 0.38 eV. The first polarisation lies at 43° from b and the last at 29° from c, 89° apart.", "Up to 13 eV, the mean ε₂, smoothed, has peaks of 2.0 at 6.6 eV, 3.1 at 7.4 eV, 2.8 at 8.1 eV and 3.1 at 10.2 eV.", "Spin–orbit coupling, which is left out, narrows the least direct gap by 0.67 eV, and may move the onsets by as much."]}, "run_times": {"this_property": ["HSE06 single point with band energies (34 atoms, 20 k-points, bands at 8 k-points): 42 s on 16 vCPUs (AMD EPYC).", "r²SCAN+rVV10 single point with independent-particle optics, 2 runs (34 atoms, 60 k-points): 22 s (1 k-point for the optics, 56 empty bands) and 4.2 min (83 empty bands) on 16 vCPUs (AMD EPYC).", "Together these used 85 vCPU-minutes."]}}